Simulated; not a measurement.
{"formula": "RbK2IrH6", "space_group": "Fm-3m", "property": "effective masses", "method": {"name": "r²SCAN without spin–orbit coupling or phonons, as the bare bands' conductivity masses, averaged over each edge's carriers at 300 K", "program": "The DFT code and BoltzTraP2 26.3.1"}, "notes": ["The distance to the next band is the least at one k-point, among the states within 0.1 eV of the edge.", "Spin–orbit coupling on its heavy atoms can change the masses markedly.", "The remaining notes are on the crystal's structure and ground state.", "The gap in r²SCAN is typically 20 to 30% too narrow, by our tests.", "With spin–orbit coupling a gap in r²SCAN is usually too narrow, so it needn't be nearer the real one than the gap without."], "caution": "Some of these results are doubtful; see the notes after them.", "structure": {"cell": {"a": 8.496}, "sites": [["Rb", "4a", 0, 0, 0], ["K", "8c", 0.25, 0.25, 0.25], ["Ir", "4b", 0.5, 0.5, 0.5], ["H", "24e", 0.3039, 0, 0]], "relaxed_in": "r²SCAN", "starting_structure": "a calculated one from the Alexandria database"}, "values": {"electron_mass_mₑ": 0.52, "electron_density_of_states_mass_mₑ": 1.1, "effective_density_of_conduction_states_at_300_K_per_cm3": 2.8e+19, "conduction_bottom_at": "X", "distance_to_the_next_conduction_band_eV": 0.73, "hole_mass_mₑ": 31, "hole_density_of_states_mass_mₑ": 49, "effective_density_of_valence_states_at_300_K_per_cm3": 8.7e+21, "valence_top_at": "W", "distance_to_the_next_valence_band_eV": 0.0}, "ground_state": {"method": "r²SCAN", "program": "dft", "energy_above_hull_meV_per_atom": 17, "magnetic_order": "none"}, "notes_on_the_results": {"notes": ["The valence band comes within 0.02 eV of its top at X too."], "on_the_method": {"known_error": "We have no test on bands as narrow as its holes', whose masses depend strongly on the functional, and whose real carriers often hop as small polarons."}}, "run_times": {"this_property": ["r²SCAN single point with band energies, 5 runs (10 atoms, 4×4×4 k-mesh): from 5 s (bands at 1 k-point) to 8 s (bands at 43 k-points) on 4 vCPUs (Intel Xeon), summing to 34 s.", "r²SCAN single point with band energies, 2 runs (10 atoms, 4×4×4 k-mesh, bands at 320 k-points): 5 to 11 s each on 16 vCPUs (Intel Xeon).", "BoltzTraP2, band interpolation and Boltzmann transport (10 atoms, 4 bands, 199 irreducible k-points): 10 s on 4 vCPUs (AMD EPYC).", "Together these used 7.2 vCPU-minutes."]}}